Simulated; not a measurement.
{"material": "Cr₃Si on Ga₂AsP(001)", "family": "semiconductors under one contact", "design": {"semiconductor": "Ga2AsP", "face": "(001)", "contact": "Cr3Si"}, "name": "Cr₃Si on Ga₂AsP(001)", "semiconductor": "Ga2AsP", "semiconductor_face": "(001)", "contact": "Cr3Si", "contact_structure": "A15", "contact_space_group": "Pm-3n", "spin": "none, so any magnetic order is left out", "terminating_element": null, "segregated_element": null, "method": "Periodic cells of alternating semiconductor and contact, each with two interfaces and its own orientation of the contact, which takes the strain. The learned potential PET-MAD chose each cell's endings and arrangement. Our DFT code then relaxed all but the semiconductor's middle in r²SCAN (PAW, 480 eV). A barrier joins r²SCAN's Fermi level to the bulk's HSE06 band edges through the electrostatic potential in that middle, with spin–orbit coupling in the valence edge. It and the interface energy are means of the cell's two interfaces. The interface energy is against the bulk semiconductor and the strained contact, whose strain energy is the learned potential's, at the chemical potentials given, which are in the middle of any range that is left free, and against the pure element for any added atoms. That with no reservoir has each cell at the potentials that favour it least, of those that the two crystals allow with the difference between the two mixed elements held as given. A relaxation has settled once its forces are under 0.12 eV/Å and the next step promises under 0.03 eV, or once they are under 0.35 eV/Å and two steps have gained under 0.03 eV.", "check_against_measurements": {"summary": "The calculated electron barriers were compared with 84 published values, for cleanly laid metals and a few silicides on 16 semiconductors, and their difference between two semiconductors under one contact was 0.42 eV off (root mean square), or 0.38 eV without two partly finished cases. Diamond, SiC, GaN and ZnO were then set aside, as their barriers had been 0.6 to 1.2 eV off in separate checks of changing the contact, and on the other eleven it was 0.30 eV off, against 0.58 eV for predicting none, with barriers that were 0.16 eV too low on average, and nearly 0.4 eV on ZnS, ZnTe and CdTe. The difference between two contacts on one III–V crystal was worse than predicting none, and so was that between two nitrides or other such compounds on Si or Ge. On Ge, counting a later comparison, six of the seven contacts that were calculated under 0.35 eV measure 0.49 to 0.60. The ordered alloys, InAs, GaSb, AlSb, AlP, BP, BAs, BeTe, CdSe, the polar faces of CdS, compound contacts on any of these but Si and Ge, hole barriers, interface energies and the effect of changing the face are unchecked.", "properties": {"electron barrier": {"bar": "missed, with an error in a change of 0.42 eV, against a bar of 0.40 and 1.50 for predicting no change, once two partly finished cases are counted", "least_change_taken_as_resolved": "0.45 eV"}}, "failed": {"a barrier's change between two contacts on one III–V crystal": "an error in a change of 0.22 eV, against a bar of 0.40 and 0.17 for predicting no change", "a barrier's change between two nitrides or other such compounds on Si or Ge": "an error in a change of 0.36 eV, against a bar of 0.40 and 0.26 for predicting no change"}}, "notes": ["with one cell, the barrier is that of the arrangement found, and another search could give a different one", "arsenic's chemical potential is against its layers as r²SCAN relaxed them, which lie much further apart than in grey arsenic", "every interface is clean and at 0 K; the search lets the outer 3 to 4 Å of each crystal mix, which for a reactive metal can take up most or all of the contact, as that may be only 11 Å thick", "the search is short and can miss the lowest arrangement, and the barriers have no image lowering or band bending", "the k-mesh is shifted to leave out the zone's centre, so states at a band's very edge aren't sampled; a negative barrier means that the Fermi level lies in the band, and its size is rough", "VASP supplied the band edges' small steps from the k-mesh to the true extrema, and the spin–orbit shift", "the two mixed elements' chemical potentials differ as the energies of formation of GaAs and GaP do, or as nearly as the contact allows", "Ga₂AsP is an ordered crystal, which stands for the alloy with equal parts"], "caution": "Some of these results are doubtful; see the notes after them.", "electron_barrier_eV": 1.12, "hole_barrier_eV": 0.69, "hse06_band_gap_eV": 1.81, "interface_energy_J_per_m2": 2.18, "interface_energy_with_no_reservoir_J_per_m2": 2.53, "values_are": "means over the cells", "cells_without_a_result": 0, "barrier_standard_error_eV": 0.23, "barrier_standard_error_is": "from the difference between a cell's two interfaces", "chemical_potentials_against_the_elements_eV": {"Ga": -0.44, "As": -0.44, "P": -0.59, "Cr": -0.23, "Si": -0.7}, "cells": [{"contact_face": "(100)", "contact_strains_percent": [-1.9, -1.9], "area_angstrom2": 77.2, "formula": "As25Cr75Ga45P26Si24", "electron_barrier_eV": 1.12, "hole_barrier_eV": 0.69, "interface_energy_J_per_m2": 2.18, "rough_electron_barriers_at_the_semiconductors_upper_and_lower_faces_from_the_field_in_its_middle_eV": [0.89, 1.34], "k_mesh": [4, 4, 1], "largest_force_eV_per_angstrom": 0.091, "relaxation_settled": true, "thickest_mixed_layer_angstrom": 0.0, "contact_atoms": 99, "contact_atoms_over_3.6_angstrom_from_the_semiconductors": 67, "structure_from_the_learned_potential": {"lattice_angstrom": [[-7.861, 3.931, 0.0], [-3.93, -7.861, 0.0], [2.358, 1.611, 41.033]], "species": ["Cr", "Cr", "Cr", "Cr", "Cr", "Cr", "Cr", "Si", "Cr", "Si", "Cr", "Cr", "Cr", "Cr", "Si", "Si", "Cr", "Cr", "Cr", "Cr", "P", "P", "P", "P", "P", "P", "Ga", "Ga", "Ga", "Ga", "Ga", "As", "As", "As", "As", "As", "Ga", "Ga", "Ga", "Ga", "Ga", "P", "P", "P", "P", "P", "Ga", "Ga", "Ga", "Ga", "Ga", "As", "As", "As", "As", "As", "Ga", "Ga", "Ga", "Ga", "Ga", "P", "P", "P", "P", "P", "Ga", "Ga", "Ga", "Ga", "Ga", "As", "As", "As", "As", "As", "Ga", "Ga", "Ga", "Ga", "Ga", "P", "P", "P", "P", "P", "Ga", "Ga", "Ga", "Ga", "Ga", "As", "As", "As", "As", "As", "Ga", "Ga", "Ga", "Ga", "Ga", "P", "P", "P", "P", "P", "Ga", "Ga", "Ga", "Ga", "Ga", "As", "As", "As", "As", "As", "Cr", "Cr", "Cr", "Cr", "Cr", "Cr", "Si", "Si", "Cr", "Si", "Si", "Cr", "Cr", "Cr", "Cr", "Cr", "Cr", "Cr", "Cr", "Si", "Si", "Si", "Si", "Cr", "Cr", "Cr", "Cr", "Cr", "Cr", "Cr", "Cr", "Cr", "Cr", "Cr", "Cr", "Si", "Si", "Si", "Si", "Cr", "Cr", "Cr", "Cr", "Cr", "Cr", "Cr", "Cr", "Cr", "Cr", "Cr", "Cr", "Si", "Si", "Si", "Si", "Cr", "Cr", "Cr", "Cr", "Cr", "Cr", "Cr", "Cr", "Cr", "Cr", "Cr", "Cr", "Si", "Si", "Si", "Si", "Cr", "Cr", "Cr", "Cr", "Cr", "Cr", "Cr", "Cr"], "cartesian_positions_angstrom": [[-8.047, -3.698, -16.085], [-6.077, 0.234, -16.065], [-4.152, -5.649, -16.048], [-2.185, -1.718, -16.04], [-6.051, -2.254, -15.086], [-4.091, 1.673, -15.07], [-4.194, -3.184, -15.08], [-9.962, -2.627, -15.088], [-2.237, 0.75, -15.031], [-7.986, 1.295, -15.039], [-2.134, -4.167, -15.007], [-6.136, 2.76, -14.981], [-8.075, -1.152, -14.962], [-0.162, -0.22, -14.96], [-6.13, -4.673, -14.905], [-4.18, -0.745, -14.873], [-4.121, -5.751, -13.865], [-2.176, -1.815, -13.83], [-8.161, -3.74, -13.71], [-6.112, 0.161, -13.453], [-8.628, 0.354, -13.078], [-6.934, -1.985, -13.056], [-10.436, -3.54, -13.047], [-4.991, 2.089, -13.025], [-3.402, -3.698, -13.012], [-1.455, 0.185, -12.935], [-4.61, -0.045, -11.328], [-7.159, -3.97, -11.243], [-7.43, -0.023, -11.072], [-11.748, -3.914, -11.074], [-4.632, -3.983, -10.981], [-3.914, 1.891, -9.849], [-4.001, -1.937, -9.807], [-7.818, -2.033, -9.751], [-7.83, 1.956, -9.715], [-3.926, -5.895, -9.669], [-2.012, -1.966, -8.356], [-5.824, 2.001, -8.316], [-5.942, -5.979, -8.298], [-9.781, -1.946, -8.297], [-5.893, -1.945, -8.265], [-9.811, -3.915, -6.953], [-1.967, -3.913, -6.969], [-5.904, -3.96, -6.968], [-5.891, 0.029, -6.947], [-1.976, -0.043, -6.943], [-7.861, -3.931, -5.61], [-7.861, 0.0, -5.61], [-3.93, -3.931, -5.61], [-3.93, 0.0, -5.61], [0.0, 0.0, -5.61], [-7.861, -1.965, -4.171], [-7.861, 1.965, -4.171], [-3.93, -1.965, -4.171], [-3.93, 1.965, -4.171], [-3.93, -5.896, -4.171], [-9.826, -1.965, -2.731], [-1.965, -1.965, -2.731], [-5.896, -1.965, -2.731], [-5.896, 1.965, -2.731], [-5.896, -5.896, -2.731], [-9.826, -3.931, -1.39], [-1.965, -3.931, -1.39], [-5.896, -3.931, -1.39], [-5.896, 0.0, -1.39], [-1.965, 0.0, -1.39], [-7.861, -3.931, -0.048], [-7.861, 0.0, -0.048], [-3.93, -3.931, -0.048], [-3.93, 0.0, -0.048], [0.0, 0.0, -0.048], [-7.861, -1.965, 1.39], [-7.861, 1.965, 1.39], [-3.93, -1.965, 1.39], [-3.93, 1.965, 1.39], [-3.93, -5.896, 1.39], [-9.826, -1.965, 2.83], [-1.965, -1.965, 2.83], [-5.896, -1.965, 2.83], [-5.896, 1.965, 2.83], [-5.896, -5.896, 2.83], [-9.826, -3.931, 4.172], [-1.965, -3.931, 4.172], [-5.896, -3.931, 4.172], [-5.896, 0.0, 4.172], [-1.965, 0.0, 4.172], [-7.861, -3.931, 5.513], [-7.861, 0.0, 5.513], [-3.93, -3.931, 5.513], [-3.93, 0.0, 5.513], [0.0, 0.0, 5.513], [-7.837, -1.975, 6.949], [-7.85, 1.979, 6.97], [-3.946, -1.959, 6.957], [-3.933, 1.964, 6.956], [-3.952, -5.907, 6.961], [-9.816, -2.033, 8.336], [-1.977, -1.884, 8.367], [-5.88, 1.968, 8.41], [-5.918, -5.899, 8.41], [-5.893, -1.973, 8.419], [-1.97, -3.938, 9.565], [-5.807, 0.003, 9.767], [-6.0, -3.95, 9.776], [-9.825, -3.949, 9.795], [-2.001, 0.046, 9.829], [-7.882, -0.018, 10.847], [-3.927, -3.961, 10.854], [-0.005, 0.008, 11.137], [-7.93, -3.932, 11.285], [-3.924, 0.024, 11.33], [-3.695, -2.186, 12.482], [-7.824, -1.781, 12.51], [-7.681, 1.643, 12.65], [-3.836, -5.613, 12.682], [-4.204, 2.049, 13.064], [-9.665, -0.096, 13.607], [-7.768, 3.886, 13.655], [-5.739, -2.039, 13.755], [-6.209, 1.841, 14.658], [-7.188, -0.105, 14.719], [-4.231, -4.041, 14.742], [-6.659, -4.011, 14.772], [-4.747, -0.119, 14.798], [-5.165, -5.992, 14.804], [-10.567, -2.101, 14.827], [-8.707, 1.884, 14.825], [-3.244, -2.006, 14.832], [-8.188, -2.131, 14.858], [-9.133, -4.022, 14.861], [-2.252, -0.116, 14.906], [-3.71, 1.857, 15.677], [-9.643, -0.102, 15.819], [-7.665, 3.82, 15.887], [-5.711, -2.069, 15.893], [-7.68, -1.076, 17.013], [-5.688, 2.811, 16.987], [-3.733, -3.057, 17.014], [-1.777, 0.901, 17.043], [-5.71, 0.382, 17.006], [-7.66, -3.552, 17.036], [-1.775, -1.565, 17.058], [-3.731, -5.513, 17.019], [-7.679, 1.374, 17.017], [-9.636, -2.575, 17.061], [-3.748, -0.588, 17.047], [-5.708, -4.514, 17.018], [-5.706, -2.068, 18.181], [-3.742, 1.863, 18.101], [-9.634, -0.104, 18.164], [-7.66, 3.821, 18.158], [-4.722, -0.09, 19.273], [-6.69, -4.044, 19.276], [-8.65, 1.862, 19.283], [-10.622, -2.067, 19.286], [-7.18, -0.108, 19.273], [-9.148, -4.044, 19.27], [-3.253, -2.071, 19.279], [-5.215, -6.003, 19.282], [-8.159, -2.067, 19.277], [-6.194, 1.868, 19.27], [-4.231, -4.029, 19.278], [-2.264, -0.098, 19.282], [-5.705, -2.07, 20.4], [-3.74, 1.861, 20.393], [-9.636, -0.105, 20.406], [-7.671, 3.826, 20.413], [-7.667, -1.089, 21.524], [-5.701, 2.842, 21.527], [-3.744, -3.053, 21.528], [-1.78, 0.88, 21.532], [-5.698, 0.387, 21.533], [-7.665, -3.547, 21.536], [-1.773, -1.58, 21.534], [-3.736, -5.513, 21.541], [-7.674, 1.373, 21.535], [-9.642, -2.559, 21.539], [-3.748, -0.592, 21.535], [-5.714, -4.525, 21.538], [-5.706, -2.072, 22.678], [-3.741, 1.861, 22.694], [-9.636, -0.109, 22.652], [-7.669, 3.827, 22.659], [-4.732, -0.099, 23.804], [-6.696, -4.034, 23.807], [-8.653, 1.859, 23.789], [-10.619, -2.072, 23.813], [-7.177, -0.094, 23.758], [-9.147, -4.027, 23.771], [-3.264, -2.098, 23.778], [-5.226, -6.031, 23.795], [-8.158, -2.057, 23.78], [-6.193, 1.882, 23.79], [-4.222, -4.02, 23.79], [-2.255, -0.084, 23.788]]}, "structure_relaxed_in_r2scan": {"lattice_angstrom": [[-7.861, 3.931, 0.0], [-3.93, -7.861, 0.0], [2.345, 1.59, 41.036]], "species": ["Cr", "Cr", "Cr", "Cr", "Cr", "Cr", "Cr", "Si", "Cr", "Si", "Cr", "Cr", "Cr", "Cr", "Si", "Si", "Cr", "Cr", "Cr", "Cr", "P", "P", "P", "P", "P", "P", "Ga", "Ga", "Ga", "Ga", "Ga", "As", "As", "As", "As", "As", "Ga", "Ga", "Ga", "Ga", "Ga", "P", "P", "P", "P", "P", "Ga", "Ga", "Ga", "Ga", "Ga", "As", "As", "As", "As", "As", "Ga", "Ga", "Ga", "Ga", "Ga", "P", "P", "P", "P", "P", "Ga", "Ga", "Ga", "Ga", "Ga", "As", "As", "As", "As", "As", "Ga", "Ga", "Ga", "Ga", "Ga", "P", "P", "P", "P", "P", "Ga", "Ga", "Ga", "Ga", "Ga", "As", "As", "As", "As", "As", "Ga", "Ga", "Ga", "Ga", "Ga", "P", "P", "P", "P", "P", "Ga", "Ga", "Ga", "Ga", "Ga", "As", "As", "As", "As", "As", "Cr", "Cr", "Cr", "Cr", "Cr", "Cr", "Si", "Si", "Cr", "Si", "Si", "Cr", "Cr", "Cr", "Cr", "Cr", "Cr", "Cr", "Cr", "Si", "Si", "Si", "Si", "Cr", "Cr", "Cr", "Cr", "Cr", "Cr", "Cr", "Cr", "Cr", "Cr", "Cr", "Cr", "Si", "Si", "Si", "Si", "Cr", "Cr", "Cr", "Cr", "Cr", "Cr", "Cr", "Cr", "Cr", "Cr", "Cr", "Cr", "Si", "Si", "Si", "Si", "Cr", "Cr", "Cr", "Cr", "Cr", "Cr", "Cr", "Cr", "Cr", "Cr", "Cr", "Cr", "Si", "Si", "Si", "Si", "Cr", "Cr", "Cr", "Cr", "Cr", "Cr", "Cr", "Cr"], "cartesian_positions_angstrom": [[-8.052, -3.661, -16.068], [-6.086, 0.278, -16.04], [-4.146, -5.616, -16.049], [-2.176, -1.682, -16.034], [-6.034, -2.224, -15.073], [-4.092, 1.695, -15.049], [-4.205, -3.158, -15.067], [-9.964, -2.618, -15.018], [-2.266, 0.787, -15.01], [-8.002, 1.296, -14.941], [-2.149, -4.164, -15.002], [-6.156, 2.764, -14.959], [-8.072, -1.137, -14.949], [-0.174, -0.197, -14.922], [-6.125, -4.65, -14.874], [-4.172, -0.722, -14.856], [-4.103, -5.746, -13.824], [-2.144, -1.771, -13.807], [-8.156, -3.681, -13.694], [-6.104, 0.21, -13.388], [-8.746, 0.288, -12.994], [-6.922, -1.933, -13.057], [-10.451, -3.586, -12.981], [-4.998, 2.139, -13.006], [-3.379, -3.627, -13.002], [-1.504, 0.254, -12.889], [-4.519, -0.054, -11.38], [-7.193, -3.986, -11.231], [-7.401, -0.029, -11.071], [-11.762, -3.957, -11.042], [-4.677, -4.007, -10.997], [-3.903, 1.879, -9.841], [-3.996, -1.953, -9.809], [-7.825, -2.04, -9.749], [-7.854, 1.922, -9.687], [-3.921, -5.907, -9.671], [-2.025, -1.982, -8.328], [-5.83, 1.996, -8.312], [-5.93, -5.98, -8.288], [-9.781, -1.95, -8.295], [-5.897, -1.954, -8.263], [-9.813, -3.919, -6.952], [-1.969, -3.926, -6.956], [-5.9, -3.962, -6.96], [-5.89, 0.024, -6.945], [-1.973, -0.047, -6.936], [-7.861, -3.931, -5.61], [-7.861, 0.0, -5.61], [-3.93, -3.931, -5.61], [-3.93, 0.0, -5.61], [0.0, 0.0, -5.61], [-7.861, -1.965, -4.171], [-7.861, 1.965, -4.171], [-3.93, -1.965, -4.171], [-3.93, 1.965, -4.171], [-3.93, -5.896, -4.171], [-9.826, -1.965, -2.731], [-1.965, -1.965, -2.731], [-5.896, -1.965, -2.731], [-5.896, 1.965, -2.731], [-5.896, -5.896, -2.731], [-9.826, -3.931, -1.39], [-1.965, -3.931, -1.39], [-5.896, -3.931, -1.39], [-5.896, 0.0, -1.39], [-1.965, 0.0, -1.39], [-7.861, -3.931, -0.048], [-7.861, 0.0, -0.048], [-3.93, -3.931, -0.048], [-3.93, 0.0, -0.048], [0.0, 0.0, -0.048], [-7.861, -1.965, 1.39], [-7.861, 1.965, 1.39], [-3.93, -1.965, 1.39], [-3.93, 1.965, 1.39], [-3.93, -5.896, 1.39], [-9.826, -1.965, 2.83], [-1.965, -1.965, 2.83], [-5.896, -1.965, 2.83], [-5.896, 1.965, 2.83], [-5.896, -5.896, 2.83], [-9.826, -3.931, 4.172], [-1.965, -3.931, 4.172], [-5.896, -3.931, 4.172], [-5.896, 0.0, 4.172], [-1.965, 0.0, 4.172], [-7.861, -3.931, 5.513], [-7.861, 0.0, 5.513], [-3.93, -3.931, 5.513], [-3.93, 0.0, 5.513], [0.0, 0.0, 5.513], [-7.838, -1.972, 6.944], [-7.849, 1.973, 6.959], [-3.929, -1.964, 6.95], [-3.922, 1.962, 6.944], [-3.925, -5.907, 6.953], [-9.801, -2.035, 8.359], [-1.965, -1.909, 8.378], [-5.875, 1.956, 8.388], [-5.892, -5.91, 8.383], [-5.884, -1.979, 8.396], [-1.96, -3.947, 9.604], [-5.799, -0.002, 9.727], [-5.981, -3.963, 9.725], [-9.808, -3.978, 9.787], [-1.974, 0.042, 9.804], [-7.843, -0.062, 10.87], [-3.947, -3.933, 10.878], [0.009, -0.023, 11.119], [-7.883, -3.994, 11.255], [-3.91, 0.032, 11.28], [-3.675, -2.126, 12.453], [-7.793, -1.869, 12.469], [-7.628, 1.602, 12.678], [-3.853, -5.608, 12.693], [-3.979, 1.979, 13.057], [-9.656, -0.085, 13.631], [-7.726, 3.874, 13.65], [-5.73, -2.031, 13.763], [-6.165, 1.859, 14.682], [-7.184, -0.088, 14.772], [-4.262, -4.023, 14.782], [-6.687, -3.989, 14.789], [-4.751, -0.11, 14.814], [-5.261, -5.978, 14.748], [-10.587, -2.087, 14.801], [-8.719, 1.904, 14.794], [-3.264, -2.017, 14.839], [-8.196, -2.092, 14.842], [-9.143, -3.993, 14.879], [-2.289, -0.12, 14.9], [-3.746, 1.876, 15.765], [-9.655, -0.088, 15.845], [-7.688, 3.838, 15.871], [-5.724, -2.054, 15.926], [-7.704, -1.072, 17.032], [-5.712, 2.834, 17.012], [-3.743, -3.038, 17.036], [-1.796, 0.909, 17.037], [-5.735, 0.388, 17.025], [-7.678, -3.528, 17.055], [-1.783, -1.562, 17.062], [-3.747, -5.498, 17.019], [-7.699, 1.384, 17.021], [-9.664, -2.552, 17.067], [-3.766, -0.585, 17.063], [-5.713, -4.498, 17.024], [-5.723, -2.056, 18.197], [-3.758, 1.875, 18.11], [-9.652, -0.092, 18.169], [-7.683, 3.836, 18.162], [-4.734, -0.078, 19.293], [-6.705, -4.037, 19.294], [-8.667, 1.872, 19.305], [-10.639, -2.057, 19.306], [-7.196, -0.091, 19.29], [-9.159, -4.025, 19.288], [-3.266, -2.056, 19.308], [-5.231, -5.984, 19.293], [-8.178, -2.061, 19.306], [-6.212, 1.872, 19.288], [-4.245, -4.023, 19.288], [-2.281, -0.091, 19.29], [-5.724, -2.057, 20.418], [-3.757, 1.875, 20.422], [-9.651, -0.096, 20.426], [-7.683, 3.838, 20.427], [-7.685, -1.075, 21.548], [-5.716, 2.853, 21.55], [-3.759, -3.045, 21.542], [-1.793, 0.889, 21.54], [-5.714, 0.397, 21.561], [-7.682, -3.534, 21.563], [-1.788, -1.57, 21.555], [-3.752, -5.501, 21.561], [-7.684, 1.384, 21.556], [-9.652, -2.552, 21.561], [-3.762, -0.58, 21.56], [-5.726, -4.518, 21.565], [-5.723, -2.059, 22.697], [-3.756, 1.874, 22.721], [-9.648, -0.097, 22.684], [-7.678, 3.84, 22.691], [-4.74, -0.09, 23.834], [-6.707, -4.027, 23.837], [-8.668, 1.875, 23.811], [-10.632, -2.057, 23.847], [-7.192, -0.081, 23.794], [-9.165, -4.011, 23.817], [-3.273, -2.084, 23.788], [-5.234, -6.017, 23.803], [-8.174, -2.049, 23.806], [-6.21, 1.892, 23.816], [-4.238, -4.014, 23.797], [-2.268, -0.078, 23.798]]}}], "notes_on_the_results": {"notes": ["in cell 1 the two interfaces together are rich in the semiconductor's anions, as the search could choose among a face's endings and add atoms; a real contact with fewer to draw on could have another barrier", "the search could add or remove atoms at the chemical potentials given, as if from a reservoir, and the interface energy includes what that gained; had the two crystals been their only source, with pure elements left over or the alloy's proportions shifted, the same cells would give 2.53 J/m², or less if those elements reacted in turn", "along (001) this ordered alloy is a stack of pure planes, and the search tried only three of each face's four endings, so which parent compound's layer meets the contact, and a surplus of up to a plane, may come from that limit or from only a slight preference"]}, "run_times": ["structure search with the learned potential PET-MAD (195 atoms): 1,218 s on 16 vCPUs (AMD EPYC).", "r²SCAN relaxation in our DFT code (195 atoms): 338 s on 16 vCPUs (AMD EPYC).", "r²SCAN single point in our DFT code (195 atoms): 1,148 s on 60 vCPUs (Intel Xeon)."]}